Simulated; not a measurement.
{"formula": "InP", "space_group": "F-43m", "property": "the bulk modulus, at the volume where the RPA's energy is least", "method": {"name": "the RPA on the bulk modulus, starting from the crystal as relaxed in r²SCAN+rVV10", "program": "VASP 6.6.1; our DFT code", "by_quantity": ["bulk modulus: RPA"], "in_general": "Exact exchange plus correlation in the random-phase approximation (RPA), on r²SCAN's orbitals, at five volumes, without vibrations. The ground state's own method gives the curve's shape. Against measurements listed by Goldzak et al. (2022) and Levämäki et al. (2014), it missed on average by 2% for seven simple insulators, 4% for ten nonmagnetic transition metals and 7% for five soft metals. r²SCAN missed by 3, 8 and 6%. VASP gives the exchange and correlation energies, or our DFT code for a soft metal, and in a check the other repeats them. Our own scripts choose the cells, combine and extrapolate the runs, and fit the curve.", "caveats": ["The error is judged from the energies' scatter and their changes with the settings, and from the error of the volume, on which a modulus depends steeply. It leaves out the RPA's own error."]}, "notes": ["VASP calculated the energy by the RPA, with exact exchange, on r²SCAN's orbitals, at 20.87, 22.49, 24.25, 26.14 and 28.17 Å³ per atom.", "The error is judged from the energies' scatter and their changes with the settings, and from the error of the volume, on which a modulus depends steeply. It leaves out the RPA's own error. The calculations went as far as 125 k-points."], "values": {"bulk_modulus_by_the_RPA_in_GPa": 73}, "structure": {"cell": {"a": 5.886}, "sites": [["In", "4a", 0, 0, 0], ["P", "4c", 0.25, 0.25, 0.25]], "relaxed_in": "r²SCAN+rVV10", "starting_structure": "a measured one from the Crystallography Open Database"}, "notes_on_the_results": {"notes": ["Bulk modulus by the RPA: 73 ± 4 GPa, at zero pressure and without vibrations. That is at 25.41 Å³ per atom, where its energy is least.", "From the same cells r²SCAN+rVV10 gives 71 GPa, at its own 25.49 Å³ per atom. The two methods' own moduli differ by no more than the error, so this doesn't settle which is the larger.", "At those volumes the RPA's energy lies 260, 91, 9, 0 and 52 meV per atom above the lowest of them, and r²SCAN+rVV10's figures are 262, 94, 11, 0 and 48.", "r²SCAN+rVV10's curve is scaled and tilted to fit the RPA's energies, which scatter about it by under 0.1 meV per atom. The symmetry is kept, so nothing here tests whether the crystal is stable."], "on_the_method": {"uncertainty_of_the_calculation": {"bulk modulus": "3.8 GPa"}}}, "run_times": {"this_calculation": ["Our DFT code, r²SCAN+rVV10 relaxation in a fixed cell, 7 runs (2 atoms, 9×9×9 k-mesh, 1 step): 3 to 6 s each on 4 vCPUs (Intel Xeon), summing to 31 s."]}}